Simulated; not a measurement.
{"formula": "Pt4SeS3", "space_group": "P-4m2", "property": "Seebeck coefficient against doping and temperature", "of": {"carriers": "electrons"}, "method": {"name": "Boltzmann equation at a constant relaxation time, on r²SCAN's bands with spin–orbit coupling", "program": "The DFT code and BoltzTraP2 26.3.1", "known_error": "In our tests on 18 doped crystals with gaps under 1 eV in r²SCAN, it missed 76 measured coefficients by 24 μV/K in the median, and nine in ten by under 100. Our checks add no k-points between the lines that a note describes, so a value can occasionally be off by several times what they show, above all where many bands cross near an edge, as in a supercell."}, "notes": ["Each mass is that of one parabolic band with as many electrons and the same conductivity or Seebeck coefficient. Those are of the electrons alone, and count the undoped crystal's own among them.", "The values without an axis are for grains of all orientations side by side.", "While one sign of carrier conducts, the coefficient depends on how the relaxation time changes with energy, and not on its length. The second set of values has scattering in proportion to the density of states, which in doped crystals missed measurements by more, nearly always falling short, and sometimes had the wrong sign.", "Doping only moves the Fermi level in the static crystal's bands, which is crude at 10²¹ per cm³. Phonon drag and polarons are left out, and whether the crystal can be so doped or so heated isn't calculated."], "caution": "Some of these results are doubtful; see the notes after them.", "values": {"net_doping_per_cm3": [1e+18, 1e+19, 1e+20, 1e+21], "seebeck_coefficient_microvolt_per_K": {"300 K": [-511, -314, -134, -50], "600 K": [-325, -407, -224, -92], "900 K": [-18, -232, -283, -127]}, "seebeck_coefficient_with_scattering_by_density_of_states_microvolt_per_K": {"300 K": [-471, -276, -101, -33], "600 K": [-360, -356, -172, -59], "900 K": [-188, -289, -222, -80]}, "seebeck_coefficient_by_axis_microvolt_per_K": {"a": {"300 K": [-515, -318, -139, -46], "600 K": [-259, -409, -227, -87], "900 K": [48, -185, -279, -120]}, "c": {"300 K": [-504, -307, -124, -58], "600 K": [-492, -402, -218, -104], "900 K": [-229, -350, -290, -140]}}, "conductivity_over_relaxation_time_1e18_per_ohm_m_s": {"300 K": [0.025, 0.25, 2.6, 32], "600 K": [0.042, 0.27, 2.7, 33], "900 K": [0.39, 0.49, 2.9, 33]}, "conductivity_over_relaxation_time_by_axis_1e18_per_ohm_m_s": {"a": {"300 K": [0.024, 0.25, 2.6, 33], "600 K": [0.045, 0.27, 2.7, 33], "900 K": [0.45, 0.52, 2.9, 33]}, "c": {"300 K": [0.027, 0.27, 2.6, 31], "600 K": [0.036, 0.26, 2.6, 33], "900 K": [0.28, 0.42, 2.8, 34]}}, "undoped_seebeck_coefficient_microvolt_per_K": {"300 K": 221, "600 K": 62, "900 K": 14}, "undoped_seebeck_coefficient_with_scattering_by_density_of_states_microvolt_per_K": {"300 K": 308, "600 K": -77, "900 K": -168}, "undoped_seebeck_coefficient_by_axis_microvolt_per_K": {"a": {"300 K": 417, "600 K": 158, "900 K": 80}, "c": {"300 K": -783, "600 K": -314, "900 K": -205}}, "undoped_conductivity_over_relaxation_time_1e18_per_ohm_m_s": {"300 K": 6.3e-05, "600 K": 0.033, "900 K": 0.39}, "undoped_conductivity_over_relaxation_time_by_axis_1e18_per_ohm_m_s": {"a": {"300 K": 8e-05, "600 K": 0.039, "900 K": 0.45}, "c": {"300 K": 3.1e-05, "600 K": 0.02, "900 K": 0.27}}, "undoped_carriers_of_each_sign_per_cm3": {"300 K": 990000000000000.0, "600 K": 6e+17, "900 K": 7.3e+18}, "fermi_level_above_the_conduction_band_bottom_eV": {"300 K": [-0.09, -0.03, 0.06, 0.3], "600 K": [-0.22, -0.11, 0.03, 0.29], "900 K": [-0.23, -0.19, -0.02, 0.28]}, "conductivity_mass_in_electron_masses": {"300 K": [1.1, 1.1, 1.1, 0.88], "600 K": [1.1, 1.1, 1.1, 0.86], "900 K": [1.0, 1.0, 0.99, 0.85]}, "seebeck_mass_in_electron_masses": {"300 K": [1.1, 1.1, 1.1, 1.7], "600 K": [1.2, 1.2, 1.3, 1.6], "900 K": [1.4, 1.4, 1.4, 1.6]}, "highest_power_factor_over_relaxation_time_1e10_W_per_m_K2_s": {"300 K": 8.2, "600 K": 28, "900 K": 53}, "doping_at_that_power_factor_per_cm3": {"300 K": 9e+20, "600 K": 1e+21, "900 K": 1e+21}, "seebeck_coefficient_at_that_power_factor_microvolt_per_K": {"300 K": -53, "600 K": -92, "900 K": -127}, "with_a_coefficient_of_at_least_100_microvolt_per_K": {"highest_power_factor_over_relaxation_time_1e10_W_per_m_K2_s": {"300 K": 4.7, "600 K": 27}, "doping_at_that_power_factor_per_cm3": {"300 K": 1e+20, "600 K": 9e+20}, "seebeck_coefficient_at_that_power_factor_microvolt_per_K": {"300 K": -127, "600 K": -100}}, "gap_of_these_bands_eV": 0.53}, "structure": {"cell": {"a": 3.536, "c": 12.395}, "sites": [["Pt", "2g", 0, 0.5, 0.1331], ["Pt", "2g", 0, 0.5, 0.6221], ["Se", "1a", 0, 0, 0], ["S", "1d", 0, 0, 0.5], ["S", "2e", 0, 0, 0.2556]], "relaxed_in": "r²SCAN", "starting_structure": "a calculated one from the Materials Project"}, "ground_state": {"method": "r²SCAN", "program": "dft", "energy_above_hull_meV_per_atom": 14, "magnetic_order": "none"}, "notes_on_the_results": {"notes": ["The undoped crystal's own electrons and holes change the coefficient by 10 μV/K or more up to 10¹⁸ per cm³ at 600 K and up to 10¹⁹ at 900 K, and the second set's often at heavier doping and lower temperature too. Those values hang on the gap, and on giving electrons and holes the same relaxation time. r²SCAN usually makes a gap too narrow. HSE06 gives these bands a gap of 1.44 eV.", "The bands have a gap of 0.53 eV, against a gap of 0.62 eV without spin–orbit coupling.", "The sums count the calculated bands' states within 1.2 eV of the band edges, with BoltzTraP2's limit on the Fermi function's argument (fd._FD_XMAX) set to 60. For the second set, our script finds the mean squared velocity at each energy in bins of 0.005 meV, on up to eight randomly shifted k-meshes.", "BoltzTraP2 interpolated the bands from 1,053 k-points that symmetry leaves distinct, and misses further points near the edges by about 1 meV. The crystal's lattice planes lie up to 12.4 Å apart, so each k-point near a band edge was put on a line of 16 across the zone, at right angles to those planes. As a check, the sums were repeated with lines of half as many, and with a Fourier series that is smoother from one line to the next, each time with other random shifts. That changes the given tables of Seebeck coefficients and conductivities by 1% or less, with a coefficient's size taken as at least 86 μV/K and at most 500.", "The undoped values hang on the gap, and the coefficient above all on the assumption that electrons and holes have the same relaxation time. At 600 and 900 K the two sets disagree even in its sign, so the bands alone don't settle it. At 300 K they hold only for a perfect crystal, since a real one's defects can outnumber so few carriers.", "The highest power factor is sought among the dopings of 10¹⁷ to 10²¹ per cm³ that give the coefficient the carriers' own sign, and leave the Fermi level within 0.5 eV of the gap. At 600 and 900 K it is still rising at one of those limits. At 300 and 600 K its coefficient is under 100 μV/K in size, so the carriers' own conduction of heat would leave a poor thermoelectric.", "The remaining notes are on the crystal's structure and ground state.", "At its size, the gap in r²SCAN is typically 20 to 40% too narrow, by our tests, and can be under half the real one."]}, "run_times": {"this_property": ["r²SCAN+SOC single point with band energies, 3 runs (8 atoms, 128 k-points): from 8 s (bands at 40 k-points) to 54 s (bands at 113 k-points) on 16 vCPUs, summing to 1.7 min.", "r²SCAN+SOC single point with band energies, 4 runs (8 atoms, 128 k-points, bands at 204 k-points): 3.8 to 9.1 min each on 4 vCPUs (Intel Xeon), summing to 24 min.", "BoltzTraP2, band interpolation and Boltzmann transport, 3 runs (8 atoms, 16 bands): from 31 s to 55 s (both of those: 1,053 irreducible k-points) on 4 vCPUs (Intel Xeon), summing to 2.0 min.", "Together these used 2.2 vCPU-hours."]}}